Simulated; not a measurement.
{"formula": "V4AlC2", "space_group": "Cmcm", "property": "relaxed structure and formation energy", "method": {"name": "r²SCAN", "program": "dft", "known_error": "On alloys and other crystals with few anions or none in our tests, it missed measured formation enthalpies by 0.05 eV per atom and volumes by 1.5% on average. Its competing phases and elements may have used any of our builds. Put on one zero, their energies agreed within 0.13 meV per atom in nine of ten, but about one magnetic run in fifty ended in another state."}, "notes": ["A learned potential took the relaxation's first steps, and DFT finished it. No distortion of lower symmetry was looked for, except any that an order of spins or orbitals brings, so the crystal may be unstable against one.", "The hull is built from a list of measured and predicted phases of these elements, in the same method. Most of those were relaxed by a learned potential and then loosely by DFT, which in a few left the potential's cell as it was.", "In our tests the cohesive energies of 22 transition metals missed by 0.4 eV per atom on average, and a compound carries its elements' errors in proportion.", "The states at the Fermi level are averaged over about 0.1 eV.", "A label such as V1 counts that element's sites, in the structure's order.", "The formation energy is relative to bcc V, fcc Al and graphite.", "Our list of phases has no other structure of this formula, so none was compared."], "structure": {"cell": {"a": 3.034, "b": 9.915, "c": 10.487}, "sites": [["V", "4a", 0, 0, 0], ["V", "4c", 0, 0.4067, 0.25], ["V", "8f", 0, 0.2563, 0.6041], ["Al", "4c", 0, 0.1085, 0.25], ["C", "8f", 0, 0.3656, 0.0593]], "relaxed_in": "r²SCAN", "before_relaxation": {"source": "a calculated one from the Alexandria database", "space_group": "Cmcm", "cell": {"a": 3.046, "b": 9.964, "c": 10.564}, "sites": [["V", "4a", 0, 0, 0], ["V", "4c", 0, 0.4065, 0.25], ["V", "8f", 0, 0.2568, 0.6037], ["Al", "4c", 0, 0.1087, 0.25], ["C", "8f", 0, 0.3659, 0.0595]]}}, "values": {"formation_energy_eV_per_atom": -0.481, "energy_above_hull_meV_per_atom": 101, "cohesive_energy_eV_per_atom": 5.84, "band_gap_eV": 0.0, "states_at_fermi_level_per_eV_per_atom": 0.55, "unenhanced_sommerfeld_coefficient_mJ_per_K2_per_mol_of_atoms": 1.3, "density_g_per_cm3": 5.36, "volume_Å3_per_atom": 11.27, "magnetic_order": "none", "dimensions_of_bonding": 3, "is_polar": false, "nearest_neighbours_Å": {"V–C": 2.0, "V–Al": 2.51}, "neighbours": {"V1": "4 C at 2.11 Å, 12 V at 2.77 to 3.17 Å and 2 Al at 2.83 Å", "V2": "2 C at 2.04 Å (157° apart), 3 Al (2 at 2.51 and 1 at 2.96 Å) and 10 V (4 at 2.69, 2 at 3.03 and 4 at 3.17 Å)", "V3": "3 C (2 at 2.00 and 1 at 2.03 Å), 2 Al at 2.54 Å and 10 V at 2.66 to 3.06 Å", "Al": "9 V at 2.51 to 2.96 Å", "C": "6 V at 2.00 to 2.11 Å [CV₆ octahedron, angles 83 to 99°]"}, "shortest_distances_of_other_pairs_Å": {"Al–Al": 3.03}, "lowest_mixture_of_other_formulas": [{"formula": "V2AlC", "space_group": "P6_3/mmc", "share_of_atoms": 0.571, "formation_energy_eV_per_atom": -0.59, "structure_is_from": "the Materials Project"}, {"formula": "V2C", "space_group": "Pnma", "share_of_atoms": 0.429, "formation_energy_eV_per_atom": -0.572, "structure_is_by_analogy": true}], "energy_above_that_mixture_meV_per_atom": 101}, "notes_on_the_results": {"notes": ["Through its 4 C, V1 shares edges with 4 V, and corners with 12 V (V–C–V 95 to 176°). Through its 2 C, V2 shares corners with 10 V (V–C–V 84 to 159°). Through its 3 C, V3 shares edges with 3 V, and corners with 9 V (V–C–V 84 to 176°). That count leaves out Al.", "The V₂C in the mixture lies 9 meV per atom below a measured form, which is in space group Pbcn (COD 1533881).", "No lower state came from starting with parallel or opposed spins."]}, "run_times": {"relaxation_and_ground_state": ["The learned potential PET-OMat, first guess at the structure, which DFT may not use (14 atoms): 16 s on 4 vCPUs (AMD EPYC).", "r²SCAN single point, 10 runs (14 atoms): from 16 s (192 k-points, light settings) to 47 s (192 k-points, spin-polarised, light settings) on 4 vCPUs (AMD EPYC), summing to 4.7 min.", "r²SCAN single point, 7 runs: from 11 s (14 atoms, 576 k-points) to 24 s (28 atoms, 96 k-points, spin-polarised, light settings) on 16 vCPUs (AMD EPYC), summing to 2.1 min.", "r²SCAN relaxation (14 atoms, 240 k-points, 5 steps): 11 s on 16 vCPUs (AMD EPYC).", "r²SCAN single point with band energies (14 atoms, 324 k-points, bands at 274 k-points): 18 s on 16 vCPUs (AMD EPYC).", "Together these used 61 vCPU-minutes."]}}